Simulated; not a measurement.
{"formula": "RuGe", "space_group": "P2_13", "property": "relaxed structure and ground state", "method": {"name": "PBE0", "program": "dft", "in_general": "The crystal is relaxed with density functional theory in a plane-wave PAW code, using PBE0, a hybrid functional with a quarter of exact exchange, with spin. DFT starts from a learned potential's guess (PET-MAD or PET-OMat) where that lies near the starting structure, and from the starting structure too where the guess goes far. A few collinear magnetic orders are tried wherever a moment survives, and the relaxation keeps the starting symmetry unless such an order lowers it. All this is at 0 K, for perfectly ordered crystals, without zero-point energy, spin–orbit coupling, a Hubbard U or long-range dispersion forces. Here r²SCAN relaxes each crystal first and searches its magnetic orders. PBE0 then relaxes it again on a coarser k-mesh, and its energy is corrected to the usual mesh by the change that r²SCAN shows between the two. In HSE06, where we tested it, that leaves an error of about 2 meV per atom in an insulator, and up to 20 in a metal. Where both functionals give a crystal no moments and a gap of over 0.15 eV, and r²SCAN shows that the coarser mesh displaces its structure, that is corrected in the same way.", "caveats": ["Here k is in the reciprocal axes of the conventional cell. PBE0 is meant for wide gaps. In our tests, those that it put under 5 eV were 0.5 eV too wide on average, though ZnO's and AgCl's were a little too narrow."]}, "values": {"volume_Å3_per_atom": 14.05, "density_g_per_cm3": 10.26, "formation_energy_eV_per_atom": -0.498, "band_gap_eV": 1.27, "least_direct_gap_eV": 1.43, "magnetic_order": "none"}, "structure": {"cell": {"a": 4.826}, "sites": [["Ru", "4a", 0.372, 0.372, 0.372], ["Ge", "4a", 0.6633, 0.6633, 0.6633]], "relaxed_in": "PBE0", "starting_structure": "a calculated one from the Materials Project", "before_relaxation": {"space_group": "P2_13", "cell": {"a": 4.857}, "sites": [["Ru", "4a", 0.3725, 0.3725, 0.3725], ["Ge", "4a", 0.664, 0.664, 0.664]]}}, "notes_on_the_results": {"notes": ["Relaxed RuGe: space group P2_13, 8 atoms in the primitive cell, 14.05 Å³ per atom, 10.26 g/cm³", "Neighbours: Ru has 7 Ge (1 at 2.44, 3 at 2.46 and 3 at 2.78 Å) and 6 Ru at 2.96 Å. Ge has 7 Ru (1 at 2.44, 3 at 2.46 and 3 at 2.78 Å). The shortest Ge–Ge distance is 3.00 Å.", "Formation energy: −0.498 eV per atom, from hcp Ru (space group P6_3/mmc) and Ge (space group Fd-3m).", "Magnetism: no moments. No lower state with moments came from a search in r²SCAN, or from a start with high spins in PBE0.", "r²SCAN had relaxed the crystal to 14.30 Å³ per atom.", "Band gap (PBE0): 1.27 eV, indirect, from a point near k = (0.25, 0, 0) to a point near k = (0.25, 0.25, 0). The least direct gap is 1.43 eV, at a point near k = (0.25, 0, 0). On this structure r²SCAN's gap is 0.19 eV, and its least direct gap is 0.30 eV. Here k is in the reciprocal axes of the conventional cell. PBE0 is meant for wide gaps. In our tests, those that it put under 5 eV were 0.5 eV too wide on average, though ZnO's and AgCl's were a little too narrow."]}, "run_times": {"this_calculation": ["r²SCAN single point, 6 runs (8 atoms): from 3 s (5×5×5 k-mesh, spin-polarised, light settings) to 12 s (432 k-points) on 4 vCPUs, summing to 37 s.", "r²SCAN relaxation (8 atoms, 250 k-points, 5 steps): 16 s on 4 vCPUs (Intel Xeon Platinum 8259CL).", "PBE0 single point, 3 runs (8 atoms): from 20 s (128 k-points) to 73 s (5×5×5 k-mesh, spin-polarised) on 16 vCPUs, summing to 2.0 min.", "PBE0 single point (8 atoms, 5×5×5 k-mesh, spin-polarised): 72 s on 16 vCPUs (Intel Xeon).", "PBE0 relaxation (8 atoms, 5×5×5 k-mesh, 5 steps): 59 s on 16 vCPUs (Intel Xeon).", "r²SCAN single point with band energies, 2 runs (8 atoms, 250 k-points): 6 s (bands at 27 k-points) and 8 s (bands at 71 k-points) on 4 vCPUs (AMD EPYC).", "PBE0 single point with band energies (8 atoms, 128 k-points, bands at 2 k-points): 28 s on 16 vCPUs (AMD EPYC).", "Together these used 80 vCPU-minutes."]}}